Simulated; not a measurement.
{"formula": "CuFe2I6Br2", "space_group": "P-1", "property": "electric field gradients and quadrupole couplings", "method": {"name": "r²SCAN+U+rVV10 (U = 3 eV on Cu and 2.5 eV on Fe)", "program": "dft", "known_error": "In our tests on 74 crystals, none a known magnet or with a U, 83 quadrupole couplings lay typically 10% from the measured ones, but small ones can be far off, and in four salts with nearly degenerate d orbitals Fe's Mössbauer splittings were mostly 1.6 to 3 times too large."}, "notes": ["The gradients are for atoms at rest. Vzz is the tensor's principal value of largest size. A coupling is the size of eQVzz/h, for the isotope's tabulated quadrupole moment Q (Stone, IAEA, INDC(NDS)-0833, 2021). A site's number counts its element's sites in the structure's order.", "Spin–orbit coupling is left out, which can move the gradients at and beside I. In our tests it moved some heavy elements' by next to nothing, and Bi's in Bi₂Se₃ by over half.", "The gradients are those of the magnetic state, whose order, uneven filling of the orbitals or slight distortion can give a site a gradient or an asymmetry that the structure's symmetry forbids. Where it makes a site's atoms differ, the largest is given. An NQR line leaves out the hyperfine field of that order, which would split it.", "The remaining notes are on the crystal's structure and ground state.", "In our tests on five chlorides and bromides, the gap in r²SCAN with a U was up to 1.5 eV too narrow.", "With spin–orbit coupling a gap in r²SCAN+U+rVV10 is usually too narrow, so it needn't be nearer the real one than the gap without.", "r²SCAN+U+rVV10 can choose the wrong magnetic order, or give one to a crystal that really has none."], "caution": "Some of these results are doubtful; see the notes after them.", "values": {"sites": {"Cu": {"Vzz_1e21_V_per_m2": -5.8, "asymmetry": 0.03, "Vzz_axis": "at 86° to its shortest bond (to I)", "isotope": "63Cu", "quadrupole_coupling_size_MHz": 30.8, "highest_NQR_line_MHz": 15.4}, "Fe": {"Vzz_1e21_V_per_m2": -4.39, "asymmetry": 0.58}, "I1": {"Vzz_1e21_V_per_m2": 46.8, "asymmetry": 0.83, "isotope": "127I", "quadrupole_coupling_size_MHz": 779, "highest_NQR_line_MHz": 212}, "I2": {"Vzz_1e21_V_per_m2": 44.9, "asymmetry": 0.88, "isotope": "127I", "quadrupole_coupling_size_MHz": 748, "highest_NQR_line_MHz": 202}, "I3": {"Vzz_1e21_V_per_m2": 32.7, "asymmetry": 0.45, "isotope": "127I", "quadrupole_coupling_size_MHz": 543, "highest_NQR_line_MHz": 157}, "Br": {"Vzz_1e21_V_per_m2": 21.7, "asymmetry": 0.02, "isotope": "79Br", "quadrupole_coupling_size_MHz": 162, "highest_NQR_line_MHz": 80.9}}}, "structure": {"cell": {"a": 6.863, "b": 6.99, "c": 9.642, "alpha": 92.87, "beta": 93.68, "gamma": 116.05}, "sites": [["Cu", "1a", 0, 0, 0], ["Fe", "2i", 0.3341, 0.6745, 0.7382], ["I", "2i", 0.0142, 0.3159, 0.174], ["I", "2i", 0.3186, 0.9833, 0.1628], ["I", "2i", 0.3231, 0.3272, 0.8106], ["Br", "2i", 0.3172, 0.6901, 0.5013]], "relaxed_in": "r²SCAN+U+rVV10 (U = 3 eV on Cu and 2.5 eV on Fe)", "starting_structure": "a calculated one from the Alexandria database"}, "ground_state": {"method": "r²SCAN+U+rVV10", "program": "dft", "energy_above_hull_meV_per_atom": 172, "magnetic_order": "antiferromagnetic", "kind_of_order_is_decided_in_this_method": false}, "notes_on_the_results": {"notes": ["By Löwdin's projections, Cu's d orbitals hold 9.71 electrons, and dxy + dx²−y² − (dxz + dyz)/2 − dz² is −0.25, with z along the axis of Vzz. These counts move charge from anions to cations, so they compare only between sites with like neighbours, and to about 0.03 electron. A positive imbalance makes Vzz more positive, but uneven p orbitals, which aren't counted, often outweigh it.", "Where the asymmetry is near 1, Vzz's sign and axis say little.", "The remaining notes are on the crystal's structure and ground state.", "The crystal's relaxation began in space group P-3 with 11 atoms in the primitive cell, and didn't keep that symmetry.", "The magnetic order is undecided, since the states that were compared may fill their orbitals differently.", "Against the structure on which the magnetic orders were first compared, the lowest one's relaxation strains the crystal by up to 8.2% and shifts atoms by up to 0.24 Å.", "The electrons with a U may settle in several states, and this is the lowest that a search found in this cell.", "The ground state's band edges weren't searched for again with spin–orbit coupling, so its gap with that may be too wide."]}, "run_times": {"this_property": ["r²SCAN+U+rVV10 single point with electric field gradients (22 atoms, 144 k-points, spin-polarised): 9.2 min on 16 vCPUs (Intel Xeon).", "r²SCAN+U+rVV10 single point (22 atoms, 144 k-points, spin-polarised): 3.4 min on 32 vCPUs (Intel Xeon).", "Together these used 4.3 vCPU-hours."]}}